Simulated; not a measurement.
{"formula": "Lu3IrO7", "space_group": "P2_1/m", "property": "electric field gradients and quadrupole couplings", "method": {"name": "r²SCAN", "program": "dft", "known_error": "These runs use the DFT code's usual PAW data, as the ground state did."}, "notes": ["The gradients are for atoms at rest. Vzz is the tensor's principal value of largest size. A coupling is the size of eQVzz/h, for the isotope's tabulated quadrupole moment Q (Stone, IAEA, INDC(NDS)-0833, 2021). A site's number counts its element's sites in the structure's order.", "Spin–orbit coupling is left out, which can move the gradients at and beside Lu and Ir. In our tests it moved some heavy elements' by next to nothing, and Bi's in Bi₂Se₃ by over half.", "The gradients are those of the magnetic state, whose order, uneven filling of the orbitals or slight distortion can give a site a gradient or an asymmetry that the structure's symmetry forbids. Where it makes a site's atoms differ, the largest is given. An NQR line leaves out the hyperfine field of that order, which would split it.", "The gradient at Ir depends on how its open d shell is filled, which spin–orbit coupling, left out here, can change. In our tests on four salts of Fe with nearly degenerate d orbitals, the splittings were mostly 1.6 to 3 times too large.", "The remaining notes are on the crystal's structure and ground state.", "The magnetic orders were compared without spin–orbit coupling, which is strong on Ir, and can change which is lowest.", "r²SCAN can choose the wrong magnetic order, or give one to a crystal that really has none."], "caution": "Some of these results are doubtful; see the notes after them.", "values": {"sites": {"Lu1": {"Vzz_1e21_V_per_m2": 33.7, "asymmetry": 0.68, "isotope": "175Lu", "quadrupole_coupling_size_MHz": 2847, "highest_NQR_line_MHz": 580}, "Lu2": {"Vzz_1e21_V_per_m2": 26.7, "asymmetry": 0.84, "isotope": "175Lu", "quadrupole_coupling_size_MHz": 2250, "highest_NQR_line_MHz": 446}, "Lu3": {"Vzz_1e21_V_per_m2": 21.6, "asymmetry": 0.87, "isotope": "175Lu", "quadrupole_coupling_size_MHz": 1826, "highest_NQR_line_MHz": 360}, "Ir": {"Vzz_1e21_V_per_m2": 18.5, "asymmetry": 0.61, "Vzz_axis": "at 30° to its shortest bond (to O)", "isotope": "191Ir", "quadrupole_coupling_size_MHz": 366, "highest_NQR_line_MHz": 194}, "O1": {"Vzz_1e21_V_per_m2": -1.52, "asymmetry": 0.5, "isotope": "17O", "quadrupole_coupling_size_MHz": 0.94, "highest_NQR_line_MHz": 0.27}, "O2": {"Vzz_1e21_V_per_m2": 8.69, "asymmetry": 0.29, "isotope": "17O", "quadrupole_coupling_size_MHz": 5.38, "highest_NQR_line_MHz": 1.59}, "O3": {"Vzz_1e21_V_per_m2": -1.53, "asymmetry": 0.78, "isotope": "17O", "quadrupole_coupling_size_MHz": 0.947, "highest_NQR_line_MHz": 0.26}, "O4": {"Vzz_1e21_V_per_m2": 5.05, "asymmetry": 0.07, "isotope": "17O", "quadrupole_coupling_size_MHz": 3.12, "highest_NQR_line_MHz": 0.936}, "O5": {"Vzz_1e21_V_per_m2": 8.99, "asymmetry": 0.45, "isotope": "17O", "quadrupole_coupling_size_MHz": 5.57, "highest_NQR_line_MHz": 1.61}}}, "structure": {"cell": {"a": 6.183, "b": 7.213, "c": 6.373, "beta": 109.15}, "sites": [["Lu", "2a", 0, 0, 0], ["Lu", "2e", 0.0655, 0.25, 0.5127], ["Lu", "2e", 0.5134, 0.25, 0.0568], ["Ir", "2d", 0.5, 0, 0.5], ["O", "2e", 0.146, 0.25, 0.872], ["O", "2e", 0.4047, 0.25, 0.3895], ["O", "2e", 0.8931, 0.25, 0.16], ["O", "4f", 0.1861, 0.539, 0.4603], ["O", "4f", 0.4164, 0.5346, 0.1698]], "relaxed_in": "r²SCAN", "starting_structure": "a guess, made by putting other elements into another crystal's structure, and relaxing or resizing it with learned potentials"}, "ground_state": {"method": "r²SCAN", "program": "dft", "energy_above_hull_meV_per_atom": 33, "magnetic_order": "antiferromagnetic"}, "notes_on_the_results": {"notes": ["By Löwdin's projections in the DFT code, Ir's d orbitals hold 6.74 electrons, and dxy + dx²−y² − (dxz + dyz)/2 − dz² is +0.39, with z along the axis of Vzz. These counts move charge from anions to cations, so they compare only between sites with like neighbours, and to about 0.03 electron. A positive imbalance makes Vzz more positive, but uneven p orbitals, which aren't counted, often outweigh it.", "The gradient at Ir is less sure than the known error says.", "Where the asymmetry is near 1, Vzz's sign and axis say little.", "The remaining notes are on the crystal's structure and ground state.", "The crystal's relaxation began in space group Cmcm with 22 atoms in the primitive cell, and didn't keep that symmetry.", "Against the structure on which the magnetic orders were first compared, the lowest one's relaxation strains the crystal by up to 1.9% and shifts atoms by up to 0.16 Å.", "Without a U, the gap in r²SCAN of a compound with moments on an open d shell can be several times too narrow.", "By the formula's charges, its Ir has four 5d electrons, and in an octahedron spin–orbit coupling usually leaves such an ion with no moment (J = 0). So the real crystal may well have no moments on Ir, and no order of them. In our tests K₂OsBr₆ and Ba₂YIrO₆ kept their moments even with the coupling, though both are really non-magnetic (Warzanowski et al., doi:10.1103/PhysRevB.108.125120, 2023; and Hammerath et al., arXiv:1707.06027, 2017).", "We don't give the band gap with spin–orbit coupling, which is in doubt."]}, "run_times": {"this_property": ["r²SCAN single point with electric field gradients (44 atoms, 192 k-points, spin-polarised): 2.7 min on 16 vCPUs (Intel Xeon).", "r²SCAN single point (44 atoms, 192 k-points, spin-polarised): 2.9 min on 16 vCPUs (AMD EPYC).", "Together these used 90 vCPU-minutes."]}}